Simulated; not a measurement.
{"material": "amorphous SiO₂/largely crystalline HfO₂ with an oxide layer of Ti, at 10.9×10¹⁴ cations/cm²", "family": "thinner and thicker dipole layers between amorphous silica and largely crystalline hafnia", "design": {"dopant": "Ti", "codopant": null, "share": 50, "cations": 12}, "added_cations_1e14_per_cm2": {"Ti": 10.88}, "method": "Learned potentials made this structure. NEP89 quenched the two films, and PET-MAD relaxed them, and then, with every mass set to 25 u, melted the middle of the stack at 5000 K, held it at 3200 K for 4.5 ps, cooled it to 1400 K in 9 ps and then to 100 K, and relaxed it. r²SCAN at 500 eV (PAW, Γ point, dipole correction) then relaxed it for up to 12 steps, towards 0.12 eV/Å. Atoms tagged 0 stayed where the potentials put them, and those tagged 2 moved as one body. The undoped stacks' and crystalline oxides' values were calculated beforehand in the DFT code, with the same PAW files. A threshold shift is the vacuum step of a blank, which is the same stack with a layer of HfO₂, less this stack's. The blank's layer has as many cations as this one. What HSE06 adds to the blank is taken from a blank with eight. No cell was tested for whether bonds still join the silica to the hafnia.", "check_against_measurements": "At this dose the method failed its check. With La, Al and Y, mean shifts from the blank were 0.37 V off, where predicting no shift gives 0.29, though the three came out in the measured order. From the stack with no layer, which wasn't the check's zero, they were 0.20 V off. The measured values were interpolated or scaled from other doses, and the other elements and quantities are unchecked at this one. Measured with Ti alone, in other stacks: about +0.25 V for 1 nm of its oxide (Maeng et al., Applied Physics Letters 96, 082905, 2010).", "limits": "There is no silicon channel, gate metal or fixed charge, and the layer was put at the interface by hand. The potentials have no explicit long-range electrostatics. PET-MAD's energies favour large dipoles more than r²SCAN's do, so it probably exaggerates differences between layers. The slab's free faces can set its gap. The melt's height is fixed by an assumed volume for each oxide, which the added thickness mostly repeats.", "note": "This is one small glass. Its step scatters from glass to glass by 0.6 to 1.2 V, depending on the layer, so only the mean of many is a prediction. A state's shares are as the DFT code divides it among the atoms, and another division would give other shares.", "zero_of_the_shifts": "The blank only adds HfO₂ to HfO₂, which should shift nothing, yet its vacuum step lies 0.41 ± 0.05 V from that of the stack with no layer, for an unknown cause. So the zero of these shifts is unsure by about that much, and those from the blank were mostly more negative than the measured ones. This layer's mean shift is negative from the blank and positive from the stack with no layer, so the calculation doesn't show which way it moves a threshold.", "threshold_shift_of_all_cells_V": {"mean": -0.198, "standard_error": 0.073, "cells": 126, "mean_from_the_stack_with_no_layer": 0.211}, "r2SCAN": {"vacuum_step_hafnia_less_silica_eV": -1.575, "slab_gap_eV": 3.262, "highest_filled_state_shares": {"O": 0.95, "Si": 0.02, "Hf": 0.0, "Ti": 0.03}, "lowest_empty_state_shares": {"O": 0.19, "Si": 0.0, "Hf": 0.03, "Ti": 0.79}, "threshold_shift_V": 0.011, "largest_force_left_eV_per_angstrom": 0.084, "dopants": {"Ti": {"effective_coordination_number": 4.27, "oxygen_bond_angstrom": 1.871, "share_of_its_oxygens_on_Si": 0.4, "share_of_its_oxygens_on_Hf": 0.42}}, "Si_O_Si_bridges": 40, "oxygens_on_one_Si": 16, "O_O_bonds": 0}, "structure_from_the_learned_potentials": {"cell_angstrom": [10.5, 10.5, 30.0], "elements": "O O O O O O Si O O O O O Si Si O O Si O O Si O O Si Si O O O Si O Si Si O O O O O Si O O O Si O O Si Si Si O Si Si Si Si Si O O Si Si O O O O O Si O O Si O O O O O O O Hf O Hf Hf O Hf Hf Hf O Hf O O O O O O O Hf Hf O Hf Hf O O O O Hf O O O Hf O O O O Hf O O O O O Hf O O O Hf Hf Hf O Hf O O O Hf Hf O O O O O O O O O O Hf Hf O O O Hf O O O O O O Ti O O O Ti O O O Ti Ti Ti O Ti O Ti O Ti O O O Ti Ti Ti O O O O O O O Ti", "tags": "110111010000111101000011111101010110011010100010111110011111100110000001211121212222122121212111212211212112111221112111122221221122122221211122111111111111111111111111111111111111", "positions_angstrom": [[9.932, 4.715, 9.92], [2.841, 9.907, 10.082], [5.738, 10.232, 6.165], [2.745, 7.55, 11.325], [4.932, 10.003, 17.388], [4.451, 1.508, 10.411], [6.43, 6.566, 7.393], [3.385, 9.563, 12.622], [1.25, 0.537, 7.278], [0.655, 1.933, 5.157], [3.642, 8.702, 6.603], [6.142, 5.999, 8.915], [0.238, 2.527, 12.866], [5.158, 6.874, 9.869], [10.085, 1.187, 8.893], [8.462, 9.017, 11.55], [0.728, 7.141, 7.794], [1.872, 5.19, 10.887], [9.621, 7.134, 5.247], [8.644, 1.46, 8.132], [10.139, 5.967, 7.551], [3.02, 0.403, 5.485], [6.856, 3.919, 12.611], [3.076, 6.019, 11.612], [8.453, 7.583, 13.926], [10.168, 2.599, 11.347], [2.403, 10.456, 14.796], [5.909, 10.302, 16.081], [0.461, 9.756, 5.052], [6.932, 6.9, 13.785], [0.999, 1.764, 8.314], [4.559, 5.846, 10.973], [2.16, 6.698, 7.142], [0.819, 9.206, 11.55], [7.992, 3.94, 11.486], [4.944, 6.432, 6.678], [1.363, 0.512, 5.661], [8.208, 2.638, 9.241], [1.673, 8.342, 17.374], [7.773, 0.113, 7.906], [3.41, 0.776, 9.46], [8.379, 9.39, 5.735], [8.587, 4.237, 21.021], [7.14, 9.61, 6.792], [4.124, 10.233, 6.542], [3.674, 7.267, 7.314], [7.305, 4.093, 18.836], [10.28, 2.947, 6.142], [2.426, 9.097, 11.402], [0.843, 0.068, 14.335], [3.718, 0.063, 13.844], [9.074, 3.419, 10.436], [0.774, 7.076, 9.408], [0.056, 8.493, 7.198], [9.87, 8.713, 5.746], [5.091, 1.689, 11.88], [5.544, 3.241, 11.932], [0.04, 0.56, 15.66], [7.086, 2.928, 13.87], [0.895, 5.904, 15.206], [6.191, 0.475, 11.941], [9.252, 5.818, 6.195], [8.962, 2.128, 6.68], [5.873, 8.233, 10.391], [0.439, 5.871, 10.47], [9.746, 4.379, 5.551], [3.961, 7.389, 8.909], [6.796, 8.162, 7.456], [7.65, 5.815, 6.6], [4.055, 0.388, 8.036], [0.745, 3.134, 7.458], [2.211, 1.873, 9.33], [5.17, 6.662, 23.418], [10.331, 1.84, 19.203], [5.344, 0.32, 19.393], [8.684, 5.607, 19.339], [5.17, 2.778, 24.891], [6.976, 8.236, 20.8], [3.42, 4.074, 24.521], [1.668, 0.56, 19.666], [1.67, 2.778, 24.893], [6.922, 9.325, 24.519], [10.42, 0.295, 23.133], [6.92, 2.824, 22.937], [7.08, 9.169, 16.019], [5.173, 8.03, 24.889], [5.17, 10.47, 24.943], [8.827, 2.624, 16.6], [3.418, 2.823, 22.936], [1.485, 5.669, 19.741], [3.42, 9.324, 24.519], [8.702, 9.428, 21.04], [6.918, 4.074, 24.521], [10.346, 3.104, 20.863], [10.446, 7.037, 19.29], [1.781, 5.558, 17.724], [3.42, 0.296, 23.129], [5.068, 1.738, 21.033], [8.668, 6.66, 23.419], [10.424, 8.074, 22.932], [3.401, 10.02, 19.345], [8.665, 1.673, 21.228], [10.421, 9.322, 24.52], [1.591, 4.226, 21.228], [3.422, 5.546, 23.132], [10.415, 4.469, 19.378], [5.344, 4.329, 20.8], [1.67, 6.66, 23.417], [6.158, 8.108, 13.024], [2.748, 2.334, 19.166], [7.005, 1.62, 19.177], [8.671, 8.029, 24.89], [8.67, 10.471, 24.948], [6.97, 3.061, 20.688], [9.131, 0.166, 17.577], [8.278, 0.176, 14.292], [10.421, 2.822, 22.939], [8.658, 0.34, 19.536], [10.446, 8.322, 20.86], [3.389, 3.195, 20.874], [3.554, 4.52, 15.674], [5.172, 1.411, 23.418], [3.422, 8.073, 22.934], [1.67, 5.22, 24.944], [5.17, 5.22, 24.946], [3.128, 3.806, 17.653], [1.67, 1.41, 23.42], [8.672, 2.779, 24.894], [6.985, 9.61, 19.237], [3.754, 7.412, 19.172], [8.667, 5.22, 24.947], [6.919, 5.546, 23.131], [1.746, 7.011, 21.26], [6.924, 8.074, 22.933], [1.67, 8.028, 24.888], [6.923, 0.298, 23.131], [1.671, 10.469, 24.946], [3.458, 8.512, 20.891], [10.419, 4.074, 24.523], [4.892, 2.652, 17.842], [5.095, 6.97, 21.277], [8.691, 6.913, 21.196], [8.672, 1.411, 23.422], [10.418, 5.546, 23.133], [1.378, 3.601, 13.324], [1.681, 9.514, 21.121], [4.092, 7.371, 16.397], [4.883, 5.378, 17.854], [9.832, 8.279, 16.385], [8.643, 9.062, 15.118], [6.816, 6.715, 19.388], [3.085, 5.734, 13.205], [5.255, 9.506, 20.993], [0.01, 1.976, 17.144], [10.277, 6.631, 11.76], [6.334, 4.188, 16.152], [9.351, 5.788, 17.36], [8.212, 1.925, 14.876], [5.105, 5.641, 16.084], [9.947, 8.332, 12.331], [4.974, 10.163, 14.764], [0.189, 9.673, 17.357], [0.033, 9.177, 13.985], [2.11, 4.83, 14.433], [6.331, 6.665, 15.243], [6.627, 2.951, 17.356], [1.374, 3.072, 16.785], [3.342, 4.777, 19.556], [1.412, 0.545, 17.63], [0.35, 6.557, 16.861], [5.133, 5.85, 19.67], [6.663, 9.212, 11.698], [0.86, 1.038, 13.052], [9.601, 2.682, 13.984], [1.628, 1.724, 21.334], [0.033, 9.716, 19.316], [6.602, 1.287, 16.194], [4.041, 1.484, 13.123], [6.764, 5.49, 13.013], [3.506, 8.462, 17.574]]}, "structure_after_r2SCAN": {"cell_angstrom": [10.5, 10.5, 30.0], "elements": "O O O O O O Si O O O O O Si Si O O Si O O Si O O Si Si O O O Si O Si Si O O O O O Si O O O Si O O Si Si Si O Si Si Si Si Si O O Si Si O O O O O Si O O Si O O O O O O O Hf O Hf Hf O Hf Hf Hf O Hf O O O O O O O Hf Hf O Hf Hf O O O O Hf O O O Hf O O O O Hf O O O O O Hf O O O Hf Hf Hf O Hf O O O Hf Hf O O O O O O O O O O Hf Hf O O O Hf O O O O O O Ti O O O Ti O O O Ti Ti Ti O Ti O Ti O Ti O O O Ti Ti Ti O O O O O O O Ti", "tags": "110111010000111101000011111101010110011010100010111110011111100110000001211121212222122121212111212211212112111221112111122221221122122221211122111111111111111111111111111111111111", "positions_angstrom": [[9.819, 4.709, 9.986], [2.727, 9.844, 10.046], [5.738, 10.232, 6.165], [2.67, 7.516, 11.35], [4.711, 9.849, 17.5], [4.377, 1.351, 10.502], [6.43, 6.566, 7.393], [3.256, 9.551, 12.626], [1.25, 0.537, 7.278], [0.655, 1.933, 5.157], [3.642, 8.702, 6.603], [6.142, 5.999, 8.915], [0.088, 2.455, 12.934], [5.125, 6.832, 9.88], [10.086, 1.191, 8.889], [8.34, 8.958, 11.668], [0.728, 7.141, 7.794], [1.796, 5.155, 10.9], [9.621, 7.134, 5.247], [8.644, 1.46, 8.132], [10.139, 5.967, 7.551], [3.02, 0.403, 5.485], [6.734, 3.806, 12.673], [3.001, 5.982, 11.626], [8.257, 7.444, 14.057], [10.115, 2.567, 11.387], [2.225, 10.356, 14.843], [5.687, 10.155, 16.189], [0.461, 9.756, 5.052], [6.746, 6.775, 13.863], [0.999, 1.764, 8.314], [4.481, 5.804, 10.965], [2.16, 6.698, 7.142], [0.721, 9.181, 11.584], [7.893, 3.786, 11.568], [4.944, 6.432, 6.678], [1.363, 0.512, 5.661], [8.182, 2.606, 9.259], [1.423, 8.158, 17.502], [7.773, 0.113, 7.906], [3.364, 0.708, 9.464], [8.379, 9.39, 5.735], [8.32, 4.073, 21.148], [7.14, 9.61, 6.792], [4.124, 10.233, 6.542], [3.674, 7.267, 7.314], [7.076, 3.906, 18.943], [10.28, 2.947, 6.142], [2.326, 9.06, 11.394], [0.658, -0.018, 14.416], [3.552, -0.015, 13.907], [9.001, 3.379, 10.489], [0.728, 7.047, 9.417], [0.056, 8.493, 7.198], [9.87, 8.713, 5.746], [4.968, 1.59, 11.981], [5.421, 3.145, 11.983], [-0.153, 0.466, 15.74], [6.899, 2.838, 13.966], [0.74, 5.825, 15.275], [6.08, 0.396, 12.101], [9.252, 5.818, 6.195], [8.962, 2.128, 6.68], [5.831, 8.174, 10.453], [0.367, 5.854, 10.491], [9.746, 4.379, 5.551], [3.961, 7.389, 8.909], [6.796, 8.162, 7.456], [7.65, 5.815, 6.6], [4.055, 0.388, 8.036], [0.745, 3.134, 7.458], [2.214, 1.855, 9.327], [4.894, 6.497, 23.551], [10.075, 1.669, 19.328], [5.09, 0.137, 19.531], [8.431, 5.434, 19.452], [4.893, 2.613, 25.025], [6.719, 8.062, 20.933], [3.144, 3.909, 24.655], [1.414, 0.392, 19.793], [1.394, 2.614, 25.027], [6.645, 9.16, 24.652], [10.144, 0.131, 23.266], [6.644, 2.66, 23.07], [6.86, 9.02, 16.115], [4.896, 7.866, 25.022], [4.894, 10.306, 25.077], [8.615, 2.476, 16.671], [3.142, 2.659, 23.07], [1.219, 5.503, 19.868], [3.144, 9.16, 24.652], [8.44, 9.266, 21.17], [6.642, 3.91, 24.654], [10.09, 2.939, 20.992], [10.185, 6.87, 19.439], [1.523, 5.406, 17.849], [3.144, 0.132, 23.263], [4.807, 1.565, 21.17], [8.392, 6.496, 23.552], [10.147, 7.91, 23.066], [3.147, 9.849, 19.473], [8.399, 1.502, 21.353], [10.144, 9.157, 24.654], [1.334, 4.065, 21.353], [3.145, 5.382, 23.265], [10.154, 4.302, 19.512], [5.088, 4.153, 20.906], [1.394, 6.496, 23.55], [5.988, 7.992, 13.095], [2.51, 2.16, 19.306], [6.739, 1.444, 19.297], [8.394, 7.865, 25.023], [8.394, 10.306, 25.082], [6.716, 2.894, 20.81], [8.891, 0.017, 17.674], [8.077, 0.052, 14.394], [10.145, 2.657, 23.072], [8.4, 0.173, 19.663], [10.18, 8.157, 20.993], [3.137, 3.032, 21.002], [3.304, 4.397, 15.776], [4.895, 1.246, 23.552], [3.145, 7.909, 23.068], [1.394, 5.055, 25.078], [4.894, 5.056, 25.079], [2.877, 3.647, 17.766], [1.394, 1.246, 23.554], [8.395, 2.615, 25.027], [6.733, 9.431, 19.369], [3.49, 7.252, 19.291], [8.39, 5.056, 25.081], [6.642, 5.382, 23.265], [1.489, 6.845, 21.392], [6.648, 7.91, 23.067], [1.394, 7.864, 25.021], [6.646, 0.134, 23.264], [1.395, 10.305, 25.08], [3.19, 8.342, 21.025], [10.143, 3.91, 24.656], [4.63, 2.503, 17.942], [4.811, 6.798, 21.41], [8.428, 6.749, 21.331], [8.396, 1.247, 23.555], [10.142, 5.382, 23.267], [1.214, 3.533, 13.424], [1.415, 9.354, 21.252], [3.843, 7.212, 16.53], [4.654, 5.238, 17.979], [9.631, 8.151, 16.463], [8.428, 8.933, 15.21], [6.554, 6.534, 19.535], [2.984, 5.68, 13.226], [4.995, 9.33, 21.127], [-0.242, 1.814, 17.262], [10.228, 6.603, 11.804], [6.079, 4.035, 16.263], [9.14, 5.652, 17.472], [8.04, 1.814, 14.94], [4.88, 5.482, 16.187], [9.865, 8.298, 12.372], [4.77, 10.037, 14.858], [-0.058, 9.522, 17.487], [-0.134, 9.083, 14.06], [1.97, 4.803, 14.458], [6.065, 6.509, 15.288], [6.364, 2.777, 17.464], [1.138, 2.895, 16.964], [3.082, 4.61, 19.672], [1.176, 0.359, 17.754], [0.142, 6.407, 16.947], [4.854, 5.691, 19.79], [6.541, 9.134, 11.814], [0.688, 0.961, 13.136], [9.407, 2.57, 14.009], [1.351, 1.555, 21.464], [-0.234, 9.543, 19.44], [6.378, 1.138, 16.313], [3.912, 1.423, 13.23], [6.652, 5.382, 13.055], [3.253, 8.307, 17.695]]}, "run_times": ["melt and quench of 2 cells with the learned potential PET-MAD, 64 runs (180 atoms): 2,387 to 5,662 s each on 4 vCPUs (AMD EPYC, Intel Xeon).", "r²SCAN relaxation, 128 runs (180 atoms): 97 to 650 s each on 16 vCPUs (AMD EPYC, Intel Xeon).", "HSE06 single point, 4 runs (180 atoms): 464 to 600 s each on 16 vCPUs (AMD EPYC)."]}